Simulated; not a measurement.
{"formula": "HfZrO4", "space_group": "P2_1", "property": "a dopant's or impurity's charge states, levels and formation energy", "of": {"defect": "Re on Hf's site"}, "series": ["Guests on Hf's site in HfZrO4 (P2_1)", "Re on Hf's site in different crystals"], "results": {"r²SCAN": {"method": {"name": "r²SCAN supercell at one k-point, searched from several starting structures in PBEsol, corrected for its size, and set against HSE06's band edges, with the energies of the states that are stable or nearly so from a larger supercell of 192 atoms", "program": "VASP 6.6.1 for the supercells and the alignment of the band edges, and our DFT code for the host's permittivities, gap in HSE06 and competing phases, with our own scripts for the search, the relaxations and the size correction", "known_error": "As it's run here, against 33 measured levels of 4d and 5d metals on a site (21 in Si or Ge), this method was 0.18 eV off on average, or 14% of the gap (35% at worst), and mostly too high, where guessing mid-gap is 26% off. Any that it didn't find in the gap (5) count as at its edge. That passed our mark. The tests of the method as it's run here weren't blind: the calculation, and our rules for which values count, were refined after results on those cases had been seen, though nothing was fitted to them. Formation energies were checked only for 8 interstitial 3d metals in Si, and were 0.43 eV (16%) from measured ones on average, and mostly too low.", "formation_energies": "They are VASP's, all lowered by 0.59 eV, which is our DFT code's difference from it on single points at a charge of +1, each with its own elements. That is because VASP's PAW files here are lighter. At a charge of −3 the shifted energy still lies about 0.36 eV below our DFT code's. The codes' difference can change with the guest's valence and bonds, so at another charge most of that shift may not apply."}, "values": {"host_band_gap_in_HSE06_eV": 5.71, "stable_charges": [3, 2, 1, 0, -1, -3, -5], "further_charges_may_be_stable": true, "transition_levels": [{"charges": "+3/+2", "above_valence_band_eV": 1.63, "below_conduction_band_eV": 4.07}, {"charges": "+2/+1", "above_valence_band_eV": 1.92, "below_conduction_band_eV": 3.79}, {"charges": "+1/0", "above_valence_band_eV": 3.04, "below_conduction_band_eV": 2.66}, {"charges": "0/-1", "above_valence_band_eV": 4.17, "below_conduction_band_eV": 1.54}, {"charges": "-1/-3", "above_valence_band_eV": 4.6, "below_conduction_band_eV": 1.1}, {"charges": "-3/-5", "above_valence_band_eV": 4.99, "below_conduction_band_eV": 0.72}], "formation_energy_with_fermi_level_at_valence_band_top_eV": {"+3": -5.22, "+2": -3.59, "+1": -1.67, "0": 1.37, "-1": 5.54, "-2": 10.14, "-3": 14.74, "-4": 19.95, "-5": 24.73}, "formation_energy_with_fermi_level_in_mid_gap_eV": 1.18, "growth_for_these_energies": {"favours_the_defect": "most", "chemical_potentials_from_elements_at_0_K_eV": {"Re": 0.0, "Hf": -6.48}, "in_equilibrium_with": ["the phases into which the crystal would decompose, in its place", "solid ReO₂ from the Materials Project", "solid HfO₂ from the Materials Project"]}, "unpaired_electrons": {"+3": 0, "+2": 1, "+1": 2, "0": 3, "-1": 2, "-3": 0, "-5": 0}, "capture_of_a_carrier": {"charge_before": 0, "captures": "hole", "zero_phonon_line_eV": 3.04, "relaxation_energy_eV": 1.23, "mean_phonon_energy_meV": 60, "huang_rhys_factor": 20.5, "classical_barrier_to_nonradiative_capture_eV": 0.67, "emission_peak_if_radiative_eV": 1.81, "emission_width_at_300_K_eV": 0.71}}, "bader_charges": {"method": "Bader's partition of r²SCAN's density in our DFT code, on VASP's structures and spins, in units of e. They are usually much smaller than formal charges.", "by_the_cell's_charge": {"+3": {"guest": 3.08, "atom_that_it_replaces": 2.74, "nearest_neighbours": [{"element": "O", "count": 7, "mean_charge": -1.17, "in_the_perfect_crystal": -1.36}]}, "+2": {"guest": 2.84, "atom_that_it_replaces": 2.74, "nearest_neighbours": [{"element": "O", "count": 7, "mean_charge": -1.22, "in_the_perfect_crystal": -1.36}]}, "+1": {"guest": 2.59, "atom_that_it_replaces": 2.74, "nearest_neighbours": [{"element": "O", "count": 7, "mean_charge": -1.26, "in_the_perfect_crystal": -1.36}]}, "0": {"guest": 2.27, "atom_that_it_replaces": 2.74, "nearest_neighbours": [{"element": "O", "count": 6, "mean_charge": -1.29, "in_the_perfect_crystal": -1.36}]}, "−1": {"guest": 1.87, "atom_that_it_replaces": 2.74, "nearest_neighbours": [{"element": "O", "count": 6, "mean_charge": -1.3, "in_the_perfect_crystal": -1.36}]}, "−3": {"guest": 1.08, "atom_that_it_replaces": 2.74, "nearest_neighbours": [{"element": "O", "count": 6, "mean_charge": -1.3, "in_the_perfect_crystal": -1.36}]}, "−5": {"guest": 0.48, "atom_that_it_replaces": 2.74, "nearest_neighbours": [{"element": "O", "count": 4, "mean_charge": -1.31, "in_the_perfect_crystal": -1.36}]}}}, "second_code": {"method": "Our DFT code repeated the stable states in r²SCAN as single points on VASP's structures and spins, with its own PAW files and its own energies of the elements. It then searched each for a lower electronic state, with the spin free and the atoms held. The structures, the band edges, any change in a larger supercell and any hydrogen-like estimate are taken from the first calculation, so those aren't checked.", "levels_above_valence_band": {"(+3/+2)": {"VASP_eV": 1.63, "dft_eV": 1.77, "difference_as_percent_of_the_gap": 2.5}, "(+2/+1)": {"VASP_eV": 1.92, "dft_eV": 2.07, "difference_as_percent_of_the_gap": 2.6}, "(+1/0)": {"VASP_eV": 3.04, "dft_eV": 3.18, "difference_as_percent_of_the_gap": 2.4}, "(0/−1)": {"VASP_eV": 4.17, "dft_eV": 4.25, "difference_as_percent_of_the_gap": 1.5}, "(−1/−3)": {"VASP_eV": 4.6, "dft_eV": 4.67, "difference_as_percent_of_the_gap": 1.2}, "(−3/−5)": {"VASP_eV": 4.99, "dft_eV": 4.98, "difference_as_percent_of_the_gap": -0.2}}, "formation_energy_from_the_elements_in_mid_gap": {"dft_eV": 7.66, "difference_as_percent": -7.2}, "search_by_charge": {"+3": "It found no state more than 0.05 eV lower.", "+2": "It found no state more than 0.05 eV lower.", "+1": "It found no state more than 0.05 eV lower.", "0": "It found no state more than 0.05 eV lower.", "−1": "It found no state more than 0.05 eV lower.", "−3": "It found no state more than 0.05 eV lower.", "−5": "It found no state more than 0.05 eV lower."}}, "g0w0": {"method": "Our DFT code ran G₀W₀ from r²SCAN, without spin–orbit coupling, on the host's own cell, with a k-mesh of 3×3×3, and on the defect's closed shells, with the supercell's 96 sites and one k-point. A closed shell's quasiparticle gives the level with the atoms held, and our own code corrects that for the cell's size, taking its charge as a point. VASP's energy of the relaxation that follows is added where an electron leaves, and subtracted where one arrives. A level that takes several electrons at once is the mean of its steps. These levels weren't converged in the cell's size or checked against measurements, and a d or f level can depend strongly on the functional from which G₀W₀ starts.", "host's_gap_eV": 6.01, "levels": {"(+3/+2)": {"r²SCAN's_level_as_percent_of_HSE06's_gap": 29, "G₀W₀'s_level_above_its_valence_band_eV": 1.57, "as_percent_of_its_gap": 26, "steps": [{"from_charge": 3, "to_charge": 2, "G₀W₀'s_level_with_the_atoms_held_eV": 2.34, "r²SCAN's_relaxation_energy_eV": 0.71, "change_in_a_larger_supercell_eV": -0.06}]}}}}, "HSE06": {"method": {"name": "HSE06 supercell at one k-point, with the atoms relaxed from where r²SCAN left them after a search in PBEsol, and corrected for its size, with r²SCAN's changes of energy in a larger supercell of 192 atoms", "program": "Our DFT code, after the semilocal runs in VASP 6.6.1, with our own scripts for the search, the relaxations and the size correction", "known_error": "As it's run here, against 33 measured levels of 4d and 5d metals on a site (21 in Si or Ge), this method was 0.12 eV off on average, or 10% of the gap (32% at worst), and mostly too high, where guessing mid-gap is 26% off. Any that it didn't find in the gap (6) count as at its edge. That passed our mark. The tests of the method as it's run here weren't blind: the calculation, and our rules for which values count, were refined after results on those cases had been seen, though nothing was fitted to them."}, "values": {"host_band_gap_eV": 5.74, "stable_charges": [3, 2, 1, 0, -1, -3, -5], "further_charges_may_be_stable": true, "transition_levels": [{"charges": "+3/+2", "above_valence_band_eV": 1.61, "below_conduction_band_eV": 4.13}, {"charges": "+2/+1", "above_valence_band_eV": 1.92, "below_conduction_band_eV": 3.82}, {"charges": "+1/0", "above_valence_band_eV": 3.0, "below_conduction_band_eV": 2.74}, {"charges": "0/-1", "above_valence_band_eV": 4.36, "below_conduction_band_eV": 1.38}, {"charges": "-1/-3", "above_valence_band_eV": 4.78, "below_conduction_band_eV": 0.95}, {"charges": "-3/-5", "above_valence_band_eV": 5.06, "below_conduction_band_eV": 0.68}], "capture_of_a_carrier": {"charge_before": 0, "captures": "hole", "zero_phonon_line_eV": 3.0, "relaxation_energy_eV": 1.25, "mean_phonon_energy_meV": 65, "huang_rhys_factor": 19.2, "classical_barrier_to_nonradiative_capture_eV": 0.62, "emission_peak_if_radiative_eV": 1.75, "emission_width_at_300_K_eV": 0.73}}}, "DD-RSH-CAM": {"method": {"name": "DD-RSH-CAM supercell at one k-point, with the atoms relaxed from where r²SCAN left them after a search in PBEsol, and corrected for its size, with r²SCAN's changes of energy in a larger supercell of 192 atoms", "program": "Our DFT code, after the semilocal runs in VASP 6.6.1, with our own scripts for the search, the relaxations and the size correction", "known_error": "As it's run here, against 31 measured levels of 4d and 5d metals on a site (21 in Si or Ge), this method was 0.17 eV off on average, or 13% of the gap (32% at worst), and mostly too high, where guessing mid-gap is 25% off. Any that it didn't find in the gap (6) count as at its edge. That passed our mark. It gave no value for 2 more. The tests of the method as it's run here weren't blind: the calculation, and our rules for which values count, were refined after results on those cases had been seen, though nothing was fitted to them."}, "values": {"host_band_gap_eV": 6.72, "stable_charges": [3, 2, 1, 0, -1, -3, -5], "further_charges_may_be_stable": true, "transition_levels": [{"charges": "+3/+2", "above_valence_band_eV": 2.09, "below_conduction_band_eV": 4.63}, {"charges": "+2/+1", "above_valence_band_eV": 2.32, "below_conduction_band_eV": 4.4}, {"charges": "+1/0", "above_valence_band_eV": 3.32, "below_conduction_band_eV": 3.4}, {"charges": "0/-1", "above_valence_band_eV": 5.1, "below_conduction_band_eV": 1.62}, {"charges": "-1/-3", "above_valence_band_eV": 5.52, "below_conduction_band_eV": 1.2}, {"charges": "-3/-5", "above_valence_band_eV": 5.75, "below_conduction_band_eV": 0.97}], "capture_of_a_carrier": {"charge_before": 1, "captures": "electron", "zero_phonon_line_eV": 3.4, "relaxation_energy_eV": 1.75, "mean_phonon_energy_meV": 62, "huang_rhys_factor": 28.1, "classical_barrier_to_nonradiative_capture_eV": 0.39, "emission_peak_if_radiative_eV": 1.65, "emission_width_at_300_K_eV": 0.85}}}}, "formation_energy_from_the_elements_in_mid_gap": {"about": "The guest comes from its element at 0 K, and any atom that it replaces returns to its own, so no compound limits their chemical potentials. The Fermi level is in the middle of HSE06's gap, and each method has its own lowest charge there. The elements have r²SCAN's structures and magnetic orders in each method, but for weak moments and moves worth under 0.05 eV, and any change that r²SCAN found in a larger supercell is added in each. Unless it's noted otherwise, the r²SCAN and rev-vdW-DF2 values are VASP's, shifted by our DFT code's difference from it on single points in r²SCAN. The HSE06 value comes from the same code and supercells as its levels, with no dispersion forces. The rev-vdW-DF2 value comes from single points in VASP on r²SCAN's structures and spins, at each charge within 0.5 eV of the lowest in r²SCAN. HSE06's and rev-vdW-DF2's formation energies haven't been checked against measurements. HSE06's value rests on elemental Hf and Re, and a hybrid is poorly suited to a metal with partly filled d bands. The shift of VASP's values is 0.59 eV downwards.", "r²SCAN": {"program": "VASP, shifted towards our DFT code", "charge": 1, "energy_eV": 7.66}, "HSE06": {"program": "our DFT code", "charge": 1, "energy_eV": 7.62, "by_charge_with_fermi_level_at_valence_band_top_eV": {"+3": 1.22, "+2": 2.83, "+1": 4.75, "0": 7.74, "−1": 12.11, "−3": 21.67, "−5": 31.79}}, "rev-vdW-DF2": {"program": "VASP, shifted towards our DFT code", "charge": 1, "energy_eV": 7.55}, "agreement": {"on_the_sign": "they agree", "spread_eV": 0.11, "spread_as_percent_of_the_mean_size": 1}}, "explaining_quantities": {"about": "These are for the first supercell, and the charges that came out stable, except those whose energy is only an estimate. Each functional relaxes from the last one's structure, and stops once it's predicted to gain under 8 meV more (16 in r²SCAN, after its first step), so distances may be a few hundredths of an Å off its own minimum, or still the last one's. One k-point can split bonds that should be equal, by as much as 6% for a soft centre in a narrow gap, and so a splitting of that size doesn't show a real distortion. A guest's move off its site may be false too. Orbitals are Kohn–Sham ones at the supercell's one k-point, which misses the band edges, and count from that functional's own valence-band top with no correction for the cell's charge, so they aren't transition levels. The nearest atoms needn't all be bonded.", "host_band_edges_on_r²SCAN's_structure_with_the_mean_potentials_aligned": {"r²SCAN": {"valence_band_top_eV": 0.0, "conduction_band_bottom_eV": 4.57}, "HSE06": {"valence_band_top_eV": -0.73, "conduction_band_bottom_eV": 4.98}}, "host_static_permittivity_in_r²SCAN_principal_values": [20.5, 24.6, 25.8], "r²SCAN": {"moments_and_shares": "within VASP's atomic spheres", "nearest_atoms_of_the_replaced_atom_Å": {"O": [2.03, 2.11, 2.13, 2.13, 2.14, 2.23, 2.25]}, "by_charge": {"+3": {"no_atom_moved_in_this_functional": true, "nearest_atoms_Å": {"O": [1.79, 1.92, 1.93, 1.96, 1.98, 2.15, 2.15]}, "guest_off_its_site_Å": 0.05, "largest_move_of_a_host_atom_Å": 0.3, "the_cell's_moment_μB": 0, "highest_filled_orbital": {"eV": -0.11, "percent_on_the_guest": 0}, "lowest_empty_orbital": {"eV": 1.45, "percent_on_the_guest": 64}}, "+2": {"no_atom_moved_in_this_functional": true, "nearest_atoms_Å": {"O": [1.84, 1.97, 1.98, 2.0, 2.01, 2.16, 2.18]}, "guest_off_its_site_Å": 0.05, "largest_move_of_a_host_atom_Å": 0.23, "the_cell's_moment_μB": 1, "moment_on_the_guest_μB": 0.8, "highest_filled_orbital": {"eV": 1.12, "percent_on_the_guest": 62}, "lowest_empty_orbital": {"eV": 1.68, "percent_on_the_guest": 64}}, "+1": {"no_atom_moved_in_this_functional": true, "nearest_atoms_Å": {"O": [1.96, 1.99, 2.04, 2.04, 2.05, 2.13, 2.19]}, "guest_off_its_site_Å": 0.05, "largest_move_of_a_host_atom_Å": 0.14, "the_cell's_moment_μB": 2, "moment_on_the_guest_μB": 1.62, "highest_filled_orbital": {"eV": 1.24, "percent_on_the_guest": 64}, "lowest_empty_orbital": {"eV": 3.11, "percent_on_the_guest": 75}}, "0": {"nearest_atoms_Å": {"O": [2.01, 2.02, 2.03, 2.08, 2.09, 2.13, 2.79]}, "guest_off_its_site_Å": 0.27, "largest_move_of_a_host_atom_Å": 0.28, "the_cell's_moment_μB": 3, "moment_on_the_guest_μB": 2.47, "highest_filled_orbital": {"eV": 1.85, "percent_on_the_guest": 67}, "lowest_empty_orbital": {"eV": 3.82, "percent_on_the_guest": 73}}, "-1": {"nearest_atoms_Å": {"O": [2.03, 2.06, 2.09, 2.13, 2.14, 2.16], "Zr": [2.95]}, "guest_off_its_site_Å": 0.44, "largest_move_of_a_host_atom_Å": 0.3, "the_cell's_moment_μB": 2, "moment_on_the_guest_μB": 1.78, "highest_filled_orbital": {"eV": 2.75, "percent_on_the_guest": 64}, "lowest_empty_orbital": {"eV": 4.01, "percent_on_the_guest": 71}}, "-3": {"nearest_atoms_Å": {"O": [2.06, 2.1, 2.12, 2.26, 2.27, 2.41], "Zr": [2.72]}, "guest_off_its_site_Å": 0.72, "largest_move_of_a_host_atom_Å": 0.5, "the_cell's_moment_μB": 0, "highest_filled_orbital": {"eV": 2.94, "percent_on_the_guest": 69}, "lowest_empty_orbital": {"eV": 4.59, "percent_on_the_guest": 1}}, "-5": {"nearest_atoms_Å": {"O": [2.04, 2.11, 2.12, 2.15, 2.84], "Zr": [2.49], "Hf": [2.74]}, "guest_off_its_site_Å": 0.95, "largest_move_of_a_host_atom_Å": 0.65, "the_cell's_moment_μB": 0, "highest_filled_orbital": {"eV": 3.06, "percent_on_the_guest": 58}, "lowest_empty_orbital": {"eV": 4.6, "percent_on_the_guest": 1}}}}, "HSE06": {"moments_and_shares": "Hirshfeld's and Voronoi's, in our DFT code", "nearest_atoms_of_the_replaced_atom_Å": {"O": [2.04, 2.12, 2.14, 2.14, 2.14, 2.23, 2.26]}, "by_charge": {"+3": {"nearest_atoms_Å": {"O": [1.75, 1.88, 1.89, 1.94, 1.98, 2.15, 2.15]}, "guest_off_its_site_Å": 0.06, "largest_move_of_a_host_atom_Å": 0.34, "the_cell's_moment_μB": 0, "highest_filled_orbital": {"eV": -0.12, "percent_on_the_guest": 0}, "lowest_empty_orbital": {"eV": 2.74, "percent_on_the_guest": 52}}, "+2": {"nearest_atoms_Å": {"O": [1.82, 1.95, 1.95, 1.97, 1.98, 2.15, 2.18]}, "guest_off_its_site_Å": 0.05, "largest_move_of_a_host_atom_Å": 0.26, "the_cell's_moment_μB": 1, "moment_on_the_guest_μB": 0.73, "highest_filled_orbital": {"eV": 1.2, "percent_on_the_guest": 49}, "lowest_empty_orbital": {"eV": 3.04, "percent_on_the_guest": 53}}, "+1": {"nearest_atoms_Å": {"O": [1.94, 1.96, 2.01, 2.03, 2.04, 2.11, 2.19]}, "guest_off_its_site_Å": 0.05, "largest_move_of_a_host_atom_Å": 0.17, "the_cell's_moment_μB": 2, "moment_on_the_guest_μB": 1.51, "highest_filled_orbital": {"eV": 1.38, "percent_on_the_guest": 52}, "lowest_empty_orbital": {"eV": 4.5, "percent_on_the_guest": 60}}, "0": {"nearest_atoms_Å": {"O": [1.99, 2.0, 2.03, 2.06, 2.08, 2.11, 2.82]}, "guest_off_its_site_Å": 0.28, "largest_move_of_a_host_atom_Å": 0.29, "the_cell's_moment_μB": 3, "moment_on_the_guest_μB": 2.31, "highest_filled_orbital": {"eV": 2.0, "percent_on_the_guest": 56}, "lowest_empty_orbital": {"eV": 5.23, "percent_on_the_guest": 50}}, "-1": {"nearest_atoms_Å": {"O": [2.01, 2.04, 2.07, 2.12, 2.12, 2.15], "Zr": [2.96]}, "guest_off_its_site_Å": 0.43, "largest_move_of_a_host_atom_Å": 0.31, "the_cell's_moment_μB": 2, "moment_on_the_guest_μB": 1.65, "highest_filled_orbital": {"eV": 3.27, "percent_on_the_guest": 54}, "lowest_empty_orbital": {"eV": 5.5, "percent_on_the_guest": 46}}, "-3": {"nearest_atoms_Å": {"O": [2.04, 2.07, 2.11, 2.25, 2.28, 2.44], "Zr": [2.71]}, "guest_off_its_site_Å": 0.72, "largest_move_of_a_host_atom_Å": 0.48, "the_cell's_moment_μB": 0, "highest_filled_orbital": {"eV": 3.34, "percent_on_the_guest": 57}, "lowest_empty_orbital": {"eV": 5.78, "percent_on_the_guest": 1}}, "-5": {"nearest_atoms_Å": {"O": [2.03, 2.1, 2.12, 2.13], "Zr": [2.48], "Hf": [2.71, 2.82]}, "guest_off_its_site_Å": 0.97, "largest_move_of_a_host_atom_Å": 0.66, "the_cell's_moment_μB": 0, "highest_filled_orbital": {"eV": 3.42, "percent_on_the_guest": 48}, "lowest_empty_orbital": {"eV": 5.79, "percent_on_the_guest": 1}}}}, "DD-RSH-CAM": {"moments_and_shares": "Hirshfeld's and Voronoi's, in our DFT code", "nearest_atoms_of_the_replaced_atom_Å": {"O": [2.04, 2.11, 2.12, 2.12, 2.15, 2.24, 2.3]}, "by_charge": {"+3": {"nearest_atoms_Å": {"O": [1.73, 1.85, 1.85, 1.92, 1.99, 2.15, 2.2]}, "guest_off_its_site_Å": 0.07, "largest_move_of_a_host_atom_Å": 0.37, "the_cell's_moment_μB": 0, "highest_filled_orbital": {"eV": -0.11, "percent_on_the_guest": 0}, "lowest_empty_orbital": {"eV": 3.78, "percent_on_the_guest": 52}}, "+2": {"nearest_atoms_Å": {"O": [1.81, 1.94, 1.95, 1.96, 1.97, 2.18, 2.21]}, "guest_off_its_site_Å": 0.04, "largest_move_of_a_host_atom_Å": 0.26, "the_cell's_moment_μB": 1, "moment_on_the_guest_μB": 0.76, "highest_filled_orbital": {"eV": 1.09, "percent_on_the_guest": 48}, "lowest_empty_orbital": {"eV": 3.93, "percent_on_the_guest": 53}}, "+1": {"nearest_atoms_Å": {"O": [1.94, 1.95, 1.99, 2.02, 2.06, 2.12, 2.23]}, "guest_off_its_site_Å": 0.05, "largest_move_of_a_host_atom_Å": 0.17, "the_cell's_moment_μB": 2, "moment_on_the_guest_μB": 1.56, "highest_filled_orbital": {"eV": 1.17, "percent_on_the_guest": 50}, "lowest_empty_orbital": {"eV": 5.47, "percent_on_the_guest": 51}}, "0": {"nearest_atoms_Å": {"O": [1.98, 2.01, 2.03, 2.05, 2.07, 2.1, 2.86]}, "guest_off_its_site_Å": 0.27, "largest_move_of_a_host_atom_Å": 0.3, "the_cell's_moment_μB": 3, "moment_on_the_guest_μB": 2.37, "highest_filled_orbital": {"eV": 1.89, "percent_on_the_guest": 56}, "lowest_empty_orbital": {"eV": 6.34, "percent_on_the_guest": 47}}, "-1": {"nearest_atoms_Å": {"O": [2.01, 2.06, 2.08, 2.11, 2.13, 2.15], "Zr": [2.99]}, "guest_off_its_site_Å": 0.41, "largest_move_of_a_host_atom_Å": 0.32, "the_cell's_moment_μB": 2, "moment_on_the_guest_μB": 1.69, "highest_filled_orbital": {"eV": 3.58, "percent_on_the_guest": 57}, "lowest_empty_orbital": {"eV": 6.63, "percent_on_the_guest": 37}}, "-3": {"nearest_atoms_Å": {"O": [2.07, 2.08, 2.1, 2.25, 2.29, 2.46], "Zr": [2.73]}, "guest_off_its_site_Å": 0.71, "largest_move_of_a_host_atom_Å": 0.48, "the_cell's_moment_μB": 0, "highest_filled_orbital": {"eV": 3.57, "percent_on_the_guest": 59}, "lowest_empty_orbital": {"eV": 6.79, "percent_on_the_guest": 1}}, "-5": {"nearest_atoms_Å": {"O": [2.03, 2.1, 2.13, 2.13], "Zr": [2.48], "Hf": [2.72, 2.81]}, "guest_off_its_site_Å": 0.99, "largest_move_of_a_host_atom_Å": 0.64, "the_cell's_moment_μB": 0, "highest_filled_orbital": {"eV": 3.71, "percent_on_the_guest": 50}, "lowest_empty_orbital": {"eV": 6.79, "percent_on_the_guest": 1}}}}}, "structure": {"host": {"relaxed_in": "r²SCAN", "relaxed_by": "our DFT code", "cell": {"a": 5.051, "b": 5.078, "c": 5.266, "beta": 90.03}, "sites": [["Hf", "2a", 0.2324, 0, 0.032], ["Zr", "2a", 0.234, 0.501, 0.4687], ["O", "2a", 0.0368, 0.2497, 0.7328], ["O", "2a", 0.0386, 0.7501, 0.7708], ["O", "2a", 0.428, 0.1385, 0.3663], ["O", "2a", 0.4337, 0.6431, 0.1328]], "starting_structure": "an ordered model of a disordered alloy, made by putting other elements into a structure from the Materials Project or the Crystallography Open Database and relaxing it with the learned potential PET-OMat"}, "defect_in_r²SCAN": {"supercell_vectors_Å": [[-0.005, 0.0, 10.532], [10.099, 0.0, 5.265], [-0.002, 10.155, 5.266]], "the_16_nearest_atoms_from_the_guest_by_charge_Å": {"+3": [["O", 1.47, 0.6, -0.82], ["O", -0.9, -1.17, -1.22], ["O", -1.26, 1.17, 0.87], ["O", 1.0, -1.64, 0.42], ["O", 0.9, 0.58, 1.67], ["O", -0.88, 1.21, -1.54], ["O", -1.27, -1.22, 1.23], ["O", 1.77, -1.85, -2.14], ["O", 1.06, 3.22, 0.52], ["Zr", 0.06, 2.55, 2.31], ["Zr", 0.02, -2.54, 2.33], ["Hf", -2.34, -2.57, -0.35], ["Hf", -2.35, 2.56, -0.4], ["O", -3.32, 0.76, -0.92], ["Zr", -2.36, 0.01, -2.69], ["Zr", -2.39, -0.04, 2.67]], "+2": [["O", 1.47, 0.64, -0.9], ["O", 0.88, 0.59, 1.66], ["O", 0.98, -1.66, 0.43], ["O", -0.92, -1.2, -1.3], ["O", -1.29, 1.22, 0.93], ["O", -1.32, -1.22, 1.19], ["O", -0.92, 1.23, -1.55], ["O", 1.75, -1.86, -2.15], ["Zr", -0.01, -2.53, 2.29], ["Zr", 0.01, 2.56, 2.28], ["O", 1.03, 3.25, 0.51], ["Hf", -2.35, -2.54, -0.37], ["Hf", -2.36, 2.54, -0.39], ["Zr", -2.39, -0.01, 2.63], ["O", -3.36, 0.75, -0.92], ["Zr", -2.36, 0.01, -2.67]], "+1": [["O", 1.6, 0.7, -0.89], ["O", 1.03, -1.64, 0.46], ["O", -1.3, 1.24, 0.96], ["O", -0.9, -1.21, -1.38], ["O", 0.98, 0.71, 1.66], ["O", -1.31, -1.21, 1.16], ["O", -0.91, 1.26, -1.54], ["O", 1.77, -1.84, -2.15], ["Zr", 0.02, -2.51, 2.28], ["Zr", 0.04, 2.57, 2.26], ["Hf", -2.33, -2.52, -0.38], ["Hf", -2.33, 2.56, -0.38], ["O", 1.05, 3.31, 0.5], ["Zr", -2.36, 0.02, 2.62], ["Zr", -2.33, 0.03, -2.66], ["O", -3.35, 0.76, -0.91]], "0": [["O", 0.97, -1.73, 0.32], ["O", 0.92, 0.85, 1.59], ["O", 1.53, 0.87, -1.02], ["O", -1.4, -1.11, 1.07], ["O", -1.03, -1.02, -1.51], ["O", -1.39, 1.43, 0.76], ["O", -1.24, 1.57, -1.95], ["Zr", -0.05, -2.4, 2.16], ["O", 1.68, -1.69, -2.29], ["Hf", -2.41, -2.35, -0.53], ["Zr", -0.08, 2.72, 2.08], ["Zr", -2.45, 0.18, 2.43], ["O", 0.95, 3.47, 0.34], ["Zr", 2.66, 0.17, 2.45], ["Hf", 2.69, -2.4, -0.55], ["Hf", -2.41, 2.69, -0.57]], "-1": [["O", 0.95, -1.79, 0.09], ["O", 1.01, 1.06, 1.45], ["O", -1.57, -1.07, 0.86], ["O", 1.58, 0.9, -1.11], ["O", -1.38, 1.5, 0.64], ["O", -1.03, -0.95, -1.65], ["Zr", -0.05, -2.24, 1.91], ["O", -1.25, 1.67, -2.1], ["Zr", -2.42, 0.28, 2.28], ["Hf", -2.43, -2.28, -0.7], ["O", 1.69, -1.63, -2.46], ["Zr", -0.06, 2.83, 1.92], ["Zr", 2.67, 0.27, 2.3], ["O", 1.66, -1.55, 2.82], ["Hf", 2.7, -2.34, -0.72], ["Hf", -2.39, 2.77, -0.71]], "-3": [["O", 0.98, 1.45, 1.09], ["O", -1.73, -1.03, 0.59], ["O", 0.77, -1.97, -0.24], ["O", -1.5, 1.64, 0.38], ["O", 1.52, 0.95, -1.4], ["O", -1.15, -0.9, -1.92], ["Zr", -0.17, -2.19, 1.61], ["Zr", 2.34, 0.21, 1.9], ["Zr", -2.41, 0.35, 1.95], ["O", -1.35, 1.74, -2.36], ["Zr", -0.22, 2.99, 1.64], ["O", 1.59, -1.65, 2.55], ["Hf", -2.53, -2.21, -0.98], ["O", 1.59, -1.58, -2.74], ["Hf", 2.57, -2.28, -0.99], ["O", -1.2, -0.9, 3.31]], "-5": [["O", 1.78, -0.48, -0.87], ["O", 0.83, -0.63, 1.83], ["O", -1.21, 0.41, -1.7], ["O", -1.75, 0.36, 1.2], ["Zr", 0.0, 1.45, 2.02], ["Hf", 2.33, 1.41, -0.31], ["O", -1.12, -2.17, -1.45], ["Hf", -2.32, 1.61, -0.32], ["O", -1.54, -2.29, 1.29], ["O", 1.27, 2.84, 0.76], ["Zr", -0.02, 1.6, -2.88], ["O", -0.98, 2.97, -1.35], ["O", 0.91, -3.33, 0.48], ["O", -1.39, 2.96, 1.22], ["O", 1.76, 2.26, -2.1], ["O", 0.89, -0.28, -3.45]]}}}, "notes": {"on all the methods": ["Charges from +3 to −5 were calculated, in a supercell of 96 atoms whose images lie 10.5 Å apart. There, at one mean-value k-point, away from Γ, VASP relaxed 172 defect structures with PBEsol, and then, with r²SCAN, the best at each charge that the defect held. A relaxation stops, often at its first step in the second functional, once it is predicted to gain under 4 meV more in the first or 8 meV in the second (16 after its first step), and that gain is counted. One that runs out of steps may have up to 50 meV left. The size correction (after Kumagai and Oba) uses a static permittivity of 20 to 26 by axis. Of the structures in PBEsol, 76 began from random distortions, at charges of +3, +2, +1, 0, −1, −2, −3, −4 and −5, and 13 of these came to no usable end. Where PBEsol left other forms near the best there, the lowest few were relaxed in r²SCAN too. Last, 13 in PBEsol began from the best structure of a nearby charge. That stage found no clearly lower state that is counted. Since the first supercell's size can decide between close structures, one more of them, at a charge of −5, was relaxed in r²SCAN in a larger one too. No clearly lower state came of that.", "Only the nearest neighbours are listed, so longer bonds may be left out.", "Every value leaves out spin–orbit coupling, which in r²SCAN narrows the host's gap by 0.03 eV (1%). It is strong in the 5d shell of Re, so any level or spin that involves that shell is less sure.", "The host was relaxed with its symmetry kept. On a coarser k-mesh that both codes took, VASP's gap with the supercell's PAW files differs from our DFT code's in HSE06 by −0.027 eV (−0.5%), and in DD-RSH-CAM by −0.045 eV (−0.7%). The conduction-band bottom is set by our DFT code's gap, so depths below it from VASP's cells would change by as much against VASP's own.", "DD-RSH-CAM's share of exact exchange comes from the electronic permittivity in r²SCAN, and wasn't made self-consistent. Fitted to the screening in the random-phase approximation on r²SCAN's bands, its inverse range is 1.51 Å⁻¹.", "The search can still miss a lower structure. In 91 settled defects of a random sample, twelve further random starting structures at each charge that they held lowered the least energy at some Fermi level by over 0.1 eV in 11, in r²SCAN's first supercell. The median of those falls was 0.4 eV (17% of the gap), and the largest 1.9 eV. Counting unstable charges too, 27 of 424 states fell by over 0.1 eV. This record's values include no such further random structures.", "To scale any error here, 0.1 eV is 1.8% of this crystal's gap in HSE06. The tests and other runs of ours that the methods' notes cite mostly used earlier builds of the programs."], "on r²SCAN": ["Aligned by the mean electrostatic potential, HSE06's valence-band top lies 0.73 eV below r²SCAN's, and its conduction-band bottom 0.41 eV above r²SCAN's, whose gap is 4.57 eV with the supercell's settings. Unless it is said below, a deep level stays put while those edges move, so its depth changes by that edge's shift.", "With r²SCAN, VASP also relaxed the states that are stable or nearly so in a larger supercell, of 192 atoms whose images lie 14.3 Å apart, and corrected them likewise. That changed their energies by +0.08 eV at +3, +0.03 eV at +2, 0.00 eV at +1, 0.00 eV at 0, +0.01 eV at −1, +0.04 eV at −2, +0.07 eV at −3, +0.13 eV at −4 and +0.15 eV at −5. The results include those changes, while the structures and the relaxation that follows a capture are the first cell's. Any other charge takes the change of the nearest one that was repeated. Counting from the valence-band top, the first cell alone gave (+3/+2) at 1.69 eV; (+2/+1) at 1.94 eV; (+1/0) at 3.04 eV; (0/−1) at 4.16 eV; (−1/−3) at 4.57 eV; (−3/−5) at 4.95 eV.", "The level (−1/−3) takes more than one electron at once, but there the charge −2 lies 0.00 eV higher, so near that a negative U isn't shown. The level (−3/−5) takes more than one electron at once (negative U), and there the charge −4 lies 0.22 eV higher.", "At a charge of +3, it has 7 O at 1.79 to 2.15 Å, where Hf had 7 O at 2.03 to 2.25 Å. At a charge of +2, with one unpaired electron and 83% of the atoms' spin on one Re, it has 7 O at 1.84 to 2.18 Å, where Hf had 7 O at 2.03 to 2.25 Å. At a charge of +1, with two unpaired electrons and 84% of the atoms' spin on one Re, it has 7 O at 1.96 to 2.19 Å, where Hf had 7 O at 2.03 to 2.25 Å. At a charge of 0, with three unpaired electrons and 85% of the atoms' spin on one Re, it has 6 O at 2.01 to 2.13 Å, where Hf had 7 O at 2.03 to 2.25 Å (of which 1 O is now 2.79 Å away), and lies 0.3 Å off the site. At a charge of −1, with two unpaired electrons and 86% of the atoms' spin on one Re, it has 6 O at 2.03 to 2.16 Å, where Hf had 7 O at 2.03 to 2.25 Å (of which 1 O is now 2.97 Å away), and lies 0.4 Å off the site.", "These energies put the crystal 19 meV per atom above its competing phases of other formulas, which is within the functional's error, so it is taken as level with them, which narrows the chemical potentials' range or fixes them.", "At a charge of 0 the defect can capture a hole from the valence-band top, which frees 3.04 eV. The atoms then move, by 4.3 amu^½ Å in mass-weighted distance, and give 1.23 eV to phonons, so the emission peaks at 1.81 eV. Of that relaxation, 0.29 eV is the correction for the cell's size, mostly for the ions' polarisation beyond it. The motion and its forces are only those within the cell. By the forces that set off that motion, the phonons' mean energy is 60 meV, and so the Huang–Rhys factor is 21. That makes the band 0.64 eV wide at half its height in the cold, and 0.71 eV at 300 K. The two states' parabolas cross 0.67 eV up, which is the classical barrier to capture without light. Any error in HSE06's gap passes into these energies. Stiff modes rule the phonons' mean energy, so the Huang–Rhys factor is a lower bound. This isn't the light of a transition within Re's own d or f shells, which wasn't calculated. The hole is taken from its band's edge, though by this method it first traps itself in this crystal, by 0.58 eV, which would lower the zero-phonon line by as much. In our tests of an earlier version of this method in GaN, emission peaks were 0.15 to 0.9 eV too low, or 4 to 26% of its gap.", "Where Re has a partly filled d or f shell, its levels are less sure, since r²SCAN misplaces such a shell. At a charge of −5 the correction for the cell's size is 1.7 eV. It takes the charge as a point, and hasn't been tested here at so high a charge, so what rests on that state is less sure than usual.", "O₂ is taken as no richer than at 1000 K and 1 bar, and all else is at 0 K. With the Fermi level less than 1.79 eV above the valence-band top, or less than 0.79 eV below the conduction-band bottom, its energy is below zero, so it would form until it had pushed the Fermi level back.", "The size correction reaches 1.7 eV in the first supercell, so the energy at a charge of −5 is less sure. Its structure at a charge of −3 and −5 isn't described here, and may differ by bonds that are broken or made. HSE06 often makes so wide a gap too narrow, by a few tenths of an eV or, in the widest, by over 2 eV, so levels may lie further from one edge or both than is given, and one just inside the true gap may be missed. The edges' error also passes into the formation energies of charged states, and of those with a shallow or localised carrier.", "The chemical potentials rest on energies at 0 K in r²SCAN, by our DFT code, of the elements, the host and any competing phases, each relaxed within its symmetry and searched for lower magnetic states in small cells. Those phases were picked from lists of known and predicted crystals by earlier calculations and learned potentials' estimates, so one may have been missed. Unmeasured cells that seem to be only the host with a little of the guest weren't counted.", "The formation energy depends only on the difference between the two chemical potentials, and other pairs may give the same."], "on HSE06": ["Our DFT code then relaxed the perfect cell and nine of the defect's structures in HSE06, on the same lattice. The perfect cell's atoms moved by up to 0.02 Å, which gained 0.13 eV, and the defect's structures were given the same moves beforehand. The valence-band top and the gap of 5.74 eV are HSE06's by our DFT code for the crystal's own cell, whose atoms were relaxed likewise, but on a k-mesh and with its symmetry kept. That widened the gap by 0.03 eV.", "At each structure's end our DFT code searched for a lower electronic state, with the net spin free. The atoms were held in that search, so it can miss a state that is lower only once they have moved. For the states that count it found none more than 0.03 eV lower.", "With r²SCAN, VASP also relaxed the states that are stable or nearly so in a larger supercell, of 192 atoms whose images lie 14.3 Å apart, and corrected them likewise. That changed their energies by +0.08 eV at +3, +0.03 eV at +2, 0.00 eV at +1, 0.00 eV at 0, +0.01 eV at −1, +0.04 eV at −2, +0.07 eV at −3, +0.13 eV at −4 and +0.15 eV at −5. HSE06 wasn't run in that cell, and its energies at those charges are given the same changes. Any other charge takes the change of the nearest one that was repeated.", "As the Fermi level rises through the gap, the defect's charge goes from +3 to +2, then +1, then 0, then −1, then −3, then −5. (+3/+2) lies 1.61 eV above the valence-band top and 4.13 eV below the conduction-band bottom. (+2/+1) lies 1.92 eV above the valence-band top and 3.82 eV below the conduction-band bottom. (+1/0) lies 3.00 eV above the valence-band top and 2.74 eV below the conduction-band bottom. (0/−1) lies 4.36 eV above the valence-band top and 1.38 eV below the conduction-band bottom. (−1/−3) lies 4.78 eV above the valence-band top and 0.95 eV below the conduction-band bottom. It takes more than one electron at once, but there the charge −2 lies 0.02 eV higher, so near that a negative U isn't shown. (−3/−5) lies 5.06 eV above the valence-band top and 0.68 eV below the conduction-band bottom. It takes more than one electron at once (negative U), and there the charge −4 lies 0.19 eV higher.", "Counting from the valence-band top, the study from r²SCAN's energies, in HSE06's gap of 5.71 eV on r²SCAN's structure, has (+3/+2) at 1.63 eV; (+2/+1) at 1.92 eV; (+1/0) at 3.04 eV; (0/−1) at 4.17 eV; (−1/−3) at 4.60 eV; (−3/−5) at 4.99 eV.", "At a charge of +3, it has 7 O at 1.75 to 2.15 Å, where Hf had 7 O at 2.04 to 2.26 Å. At a charge of +2, with one unpaired electron and 73% of the atoms' spin on one Re, it has 7 O at 1.82 to 2.18 Å, where Hf had 7 O at 2.04 to 2.26 Å. At a charge of +1, with two unpaired electrons and 76% of the atoms' spin on one Re, it has 7 O at 1.94 to 2.19 Å, where Hf had 7 O at 2.04 to 2.26 Å. At a charge of 0, with three unpaired electrons and 77% of the atoms' spin on one Re, it has 6 O at 1.99 to 2.11 Å, where Hf had 7 O at 2.04 to 2.26 Å (of which 1 O is now 2.82 Å away), and lies 0.3 Å off the site. At a charge of −1, with two unpaired electrons and 79% of the atoms' spin on one Re, it has 6 O at 2.01 to 2.15 Å, where Hf had 7 O at 2.04 to 2.26 Å (of which 1 O is now 2.97 Å away), and lies 0.4 Å off the site.", "The defect's own relaxation in HSE06 gained 0.15 eV at +3, 0.08 eV at +2, 0.04 eV at +1, 0.04 eV at 0, 0.03 eV at −1, 0.03 eV at −2, 0.04 eV at −3, 0.06 eV at −4 and 0.04 eV at −5.", "At a charge of 0 the defect can capture a hole from the valence-band top, which frees 3.00 eV. The atoms then move, by 4.4 amu^½ Å in mass-weighted distance, and give 1.25 eV to phonons, so the emission peaks at 1.75 eV. Of that relaxation, 0.31 eV is the correction for the cell's size, mostly for the ions' polarisation beyond it. The motion and its forces are only those within the cell. By the forces that set off that motion, the phonons' mean energy is 65 meV, and so the Huang–Rhys factor is 19. That makes the band 0.67 eV wide at half its height in the cold, and 0.73 eV at 300 K. The two states' parabolas cross 0.62 eV up, which is the classical barrier to capture without light. Any error in HSE06's gap passes into these energies. Stiff modes rule the phonons' mean energy, so the Huang–Rhys factor is a lower bound. This isn't the light of a transition within Re's own d or f shells, which wasn't calculated. This hybrid's light, as it's calculated here, wasn't checked against measurement.", "Where Re has a partly filled d or f shell, its levels are less sure, since its starting structures and spins come from semilocal functionals, and a hybrid too can misplace such a shell. At a charge of −5 the correction for the cell's size is 1.9 eV. It takes the charge as a point, and hasn't been tested here at so high a charge, so what rests on that state is less sure than usual.", "HSE06 often makes so wide a gap too narrow, by a few tenths of an eV or, in the widest, by over 2 eV, so levels may lie further from one edge or both than is given, and one just inside the true gap may be missed."], "on DD-RSH-CAM": ["Our DFT code then relaxed the perfect cell and nine of the defect's structures in DD-RSH-CAM, on the same lattice. The perfect cell's atoms moved by up to 0.06 Å, which gained 0.25 eV, and the defect's structures were given the same moves beforehand. The valence-band top and the gap of 6.72 eV are DD-RSH-CAM's by our DFT code for the crystal's own cell, whose atoms were relaxed likewise, but on a k-mesh and with its symmetry kept. That widened the gap by 0.06 eV. DD-RSH-CAM's share of exact exchange falls from 100% at short range to 20% at long range, which is the inverse of the crystal's electronic permittivity, and is half way between at 0.3 Å. Where a band edge is made of d levels whose shell isn't full, DD-RSH-CAM's gap can be far too wide: by 1 to 3 eV in the monoxides from MnO to NiO (Liu et al., 2020, J. Phys.: Condens. Matter 32, 015502). In our tests it is 0.7 eV too wide in TiO₂, whose shell is empty, and in LiCoO₂, whose cobalt has no moment, it is 6.5 eV where HSE06 gives 4.2.", "At each structure's end our DFT code searched for a lower electronic state, with the net spin free. The atoms were held in that search, so it can miss a state that is lower only once they have moved. For the states that count it found none more than 0.03 eV lower.", "With r²SCAN, VASP also relaxed the states that are stable or nearly so in a larger supercell, of 192 atoms whose images lie 14.3 Å apart, and corrected them likewise. That changed their energies by +0.08 eV at +3, +0.03 eV at +2, 0.00 eV at +1, 0.00 eV at 0, +0.01 eV at −1, +0.04 eV at −2, +0.07 eV at −3, +0.13 eV at −4 and +0.15 eV at −5. DD-RSH-CAM wasn't run in that cell, and its energies at those charges are given the same changes. Any other charge takes the change of the nearest one that was repeated.", "As the Fermi level rises through the gap, the defect's charge goes from +3 to +2, then +1, then 0, then −1, then −3, then −5. (+3/+2) lies 2.09 eV above the valence-band top and 4.63 eV below the conduction-band bottom. (+2/+1) lies 2.32 eV above the valence-band top and 4.40 eV below the conduction-band bottom. (+1/0) lies 3.32 eV above the valence-band top and 3.40 eV below the conduction-band bottom. (0/−1) lies 5.10 eV above the valence-band top and 1.62 eV below the conduction-band bottom. (−1/−3) lies 5.52 eV above the valence-band top and 1.20 eV below the conduction-band bottom. It takes more than one electron at once, but there the charge −2 lies 0.04 eV higher, so near that a negative U isn't shown. (−3/−5) lies 5.75 eV above the valence-band top and 0.97 eV below the conduction-band bottom. It takes more than one electron at once (negative U), and there the charge −4 lies 0.10 eV higher.", "Counting from the valence-band top, the study from r²SCAN's energies, in HSE06's gap of 5.7 eV, has (+3/+2) at 1.63 eV; (+2/+1) at 1.92 eV; (+1/0) at 3.04 eV; (0/−1) at 4.17 eV; (−1/−3) at 4.60 eV; (−3/−5) at 4.99 eV. That puts (+3/+2) 4.07 eV, (+2/+1) 3.79 eV, (+1/0) 2.66 eV, (0/−1) 1.54 eV, (−1/−3) 1.10 eV and (−3/−5) 0.71 eV below HSE06's conduction-band bottom.", "At a charge of +3, it has 7 O at 1.73 to 2.20 Å, where Hf had 7 O at 2.04 to 2.30 Å. At a charge of +2, with one unpaired electron and 76% of the atoms' spin on one Re, it has 7 O at 1.81 to 2.21 Å, where Hf had 7 O at 2.04 to 2.30 Å. At a charge of +1, with two unpaired electrons and 78% of the atoms' spin on one Re, it has 7 O at 1.94 to 2.23 Å, where Hf had 7 O at 2.04 to 2.30 Å. At a charge of 0, with three unpaired electrons and 79% of the atoms' spin on one Re, it has 6 O at 1.98 to 2.10 Å, where Hf had 7 O at 2.04 to 2.30 Å (of which 1 O is now 2.86 Å away), and lies 0.3 Å off the site. At a charge of −1, with two unpaired electrons and 81% of the atoms' spin on one Re, it has 6 O at 2.01 to 2.15 Å, where Hf had 7 O at 2.04 to 2.30 Å (of which 1 O is now 3.00 Å away), and lies 0.4 Å off the site.", "The defect's own relaxation in DD-RSH-CAM gained 0.26 eV at +3, 0.13 eV at +2, 0.05 eV at +1, 0.05 eV at 0, 0.04 eV at −1, 0.06 eV at −2, 0.08 eV at −3, 0.10 eV at −4 and 0.10 eV at −5.", "At a charge of +1 the defect can capture an electron from the conduction-band bottom, which frees 3.40 eV. The atoms then move, by 4.4 amu^½ Å in mass-weighted distance, and give 1.75 eV to phonons, so the emission peaks at 1.65 eV. Of that relaxation, 0.31 eV is the correction for the cell's size, mostly for the ions' polarisation beyond it. The motion and its forces are only those within the cell. By the forces that set off that motion, the phonons' mean energy is 62 meV, and so the Huang–Rhys factor is 28. That makes the band 0.78 eV wide at half its height in the cold, and 0.85 eV at 300 K. The two states' parabolas cross 0.39 eV up, which is the classical barrier to capture without light. Any error in DD-RSH-CAM's gap passes into these energies. Stiff modes rule the phonons' mean energy, so the Huang–Rhys factor is a lower bound. This isn't the light of a transition within Re's own d or f shells, which wasn't calculated. This hybrid's light, as it's calculated here, wasn't checked against measurement.", "Where Re has a partly filled d or f shell, its levels are less sure, since its starting structures and spins come from semilocal functionals, and a hybrid too can misplace such a shell. At a charge of −5 the correction for the cell's size is 2.0 eV. It takes the charge as a point, and hasn't been tested here at so high a charge, so what rests on that state is less sure than usual.", "The charge +2 is stable by only 0.11 eV, which is within this method's error, so it may not be stable at all."]}, "run_times": ["HSE06 single point, with a search for lower states, in our DFT code, 2 runs (96 atoms): 774 to 2,199 s each on 8 vCPUs (AMD EPYC, Intel Xeon).", "HSE06 relaxation, with a search for lower states, in our DFT code, 10 runs (96 atoms): 505 to 4,770 s each on 8 vCPUs (AMD EPYC, Intel Xeon).", "HSE06 band edges of the host in our DFT code (12 atoms): 17 s on 16 vCPUs (AMD EPYC).", "HSE06 relaxation of the host's own cell in our DFT code (12 atoms): 60 s on 8 vCPUs (Intel Xeon).", "HSE06 band edges of the host in our DFT code (12 atoms): 54 s on 8 vCPUs (Intel Xeon).", "DD-RSH-CAM single point, with a search for lower states, in our DFT code, 2 runs (96 atoms): 1,252 to 3,328 s each on 8 vCPUs (AMD EPYC, Intel Xeon).", "DD-RSH-CAM relaxation, with a search for lower states, in our DFT code, 10 runs (96 atoms): 1,147 to 7,989 s each on 8 vCPUs (AMD EPYC, Intel Xeon).", "DD-RSH-CAM band edges of the host in our DFT code (12 atoms): 31 s on 16 vCPUs (AMD EPYC).", "DD-RSH-CAM relaxation of the host's own cell in our DFT code (12 atoms): 119 s on 8 vCPUs (AMD EPYC).", "DD-RSH-CAM band edges of the host in our DFT code (12 atoms): 67 s on 8 vCPUs (AMD EPYC).", "HSE06 single point of a reference in our DFT code, 2 runs (2 atoms): 48 to 61 s each on 8 vCPUs (AMD EPYC).", "r²SCAN single point, with a search for lower states, in our DFT code, 8 runs (96 atoms): 56 to 575 s each on 8 vCPUs (AMD EPYC, Intel Xeon).", "r²SCAN single point of a reference in our DFT code, 2 runs (2 atoms): 6 to 7 s each on 8 vCPUs (AMD EPYC).", "G₀W₀ of the host in our DFT code (12 atoms): 27 s on 16 vCPUs (AMD EPYC).", "G₀W₀ of a doped supercell in our DFT code (96 atoms): 278 s on 16 vCPUs (Intel Xeon)."]}